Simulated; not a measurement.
{"film": "amorphous In₂O₃", "defect": "one H in an oxygen vacancy", "method": "Plane-wave PAW DFT in VASP 6.6.1, with the potentials In_d, Ga_d_GW, Zn, O and H, at 450 eV, in a periodic amorphous cell of about 72 metal atoms, made self-consistent at the one k-point (¼, ¼, ¼). Each run begins with a rough one in PBEsol, which in a charged cell gives a BRMIX warning, as it starts from neutral atoms. Every run is a single point at a structure that r²SCAN relaxed in our DFT code, in a cell that a learned potential had quenched. A defect's structure is a minimum from a search about one site. It needn't be the lowest there, nor its charge the stable one. The cell has one defect for about 100 O, and a uniform background cancels any charge. Its O are matched to the perfect film's by the least movement, which also names any vacant site, and a distance from the defect is from the nearest of that site and its H. r²SCAN and LAK are meta-GGAs, and HSE06 is a screened hybrid. A quadrupole coupling, as NMR sees it, is C_Q = eQV_zz/h, where V_zz is the largest principal value in size of the electric field gradient at the nucleus, with the atoms at rest and no spin. η is that tensor's asymmetry, from 0 to 1, and near 1 the sign of C_Q means little. Q is 2.85783 for ²H, −25.58 for ¹⁷O, 772 for ¹¹⁵In, 107 for ⁷¹Ga and 122 for ⁶⁷Zn, in mb (Pyykkö, Mol. Phys. 116, 1328, 2018), the last good to 8%. The cores are frozen, so their polarisation is left out. The atoms described are any H, any hydroxyl's O, the nearest metal to any H on metal and, where electrons are trapped, the nearby metal or pair of metals whose spheres gain most s electrons in r²SCAN. Beside an H, those must also match the metals that hold the electrons in our DFT code. If that leaves no O or no metal, the most changed one is added, which is that within 4 Å whose 1s level the defect moves most, up or down. In, Ga and Zn count as bonded to O within 2.65, 2.35 and 2.5 Å, and to H within 2.45, 2.2 and 2.25, and H to O within 1.3.", "film's_making": "The film is modelled by 7 cubic, periodic and stoichiometric cells of 180 atoms, with no surface and no hydrogen of their own. A learned potential cooled each from a melt, at 30 K/ps from 1,900 to 700 K, at no pressure. Most compositions were cooled more slowly, but those like this one then tend to crystallise. 5 more of this film's cells were dropped for beginning to crystallise. r²SCAN relaxed the cells to zero pressure, though a cube keeps a shear stress of about 1 GPa, and aged them: it put a vacancy (neutral, and +2) or a proton at each O, or a hydride beside each metal atom, relaxed, undid that and relaxed again, and kept any form that was over 0.04 eV lower with no O–O or metal–metal bond. A wider search can still find lower ones. A sputtered or ALD film isn't made so, and its structure may differ.", "known_errors": "Against PySCF's r²SCAN with all electrons in 11 small molecules, the gradients at In, Ga and Zn were on average 10 to 12% too small with the usual potentials, and 2 to 4% with semicore ones, which free the next s and p shells. With either they were about 4% too small at O, and 3% too large at H. In four cells of amorphous InGaZnO₄, semicore potentials raised In's by 10%, Ga's by 9% and Zn's by 4%. No value here is corrected for that. In five defects' cells with the usual potentials, a cutoff of 600 eV or four k-points moved an element's in r²SCAN by under 1% on average. No larger cell was tried, and no second code has repeated a film.", "lab_check": "Against seven measured couplings of Zn, Ga and O in crystalline oxides and hydroxides, r²SCAN's median miss was 20%, which misses our bar of 15%, LAK's 20% and HSE06's 18%. r²SCAN's were 20 to 26% too small at three Ga, 43% at the one Zn, and up to 17% too large at three O. With semicore potentials, which we tried afterwards, its median miss was 18%. We found none at In or H, or in a film.", "series": "Quadrupole couplings: single H atoms in oxygen vacancies in amorphous In₂O₃", "cell": {"name": "cell 1, site 159, from a later search", "atoms_with_no_defect": "In72 O108", "side_Å": 13.46, "film's_density_g/cm³": 6.77}, "charge": "−1", "hydrogen_is": "H on metal", "metals_about_the_vacant_site_in_the_perfect_film": "In3", "atoms_within_4_Å_of_the_defect_or_described_below,_by_their_numbers_in_this_cell,_xyz_in_Å": "the vacant site: 1.70 -0.40 -1.78; H 179: 0.00 0.00 0.00; In 59: 0.80 -0.16 -3.15; In 36: -1.27 -0.98 0.90; In 56: 3.54 0.27 -2.05; In 47: 1.64 0.25 1.42; In 52: 0.89 -2.59 -0.94; O 149: 2.04 -1.65 0.53; O 72: 0.45 1.99 1.76; O 87: -0.02 -0.69 2.64; O 85: -0.28 -2.13 -2.61; O 140: -2.59 -0.63 -0.81; O 76: 3.21 1.17 0.25; O 122: -0.70 -2.98 0.45; O 109: 3.34 0.46 -4.32; O 92: 4.53 -1.74 -2.12; O 88: -1.27 0.52 -3.11; O 170: 3.47 2.45 -2.40; In 53: -0.54 3.35 0.40; O 154: 0.87 3.28 -1.07; O 83: 0.85 -0.44 -5.29; In 35: -2.88 1.30 -1.77; O 135: -2.99 -0.52 2.00; O 116: 2.21 -2.87 -4.43; O 81: -2.18 2.86 -0.70; O 128: 0.58 2.54 -3.84; O 136: 2.06 -4.17 -1.47; In 8: -2.32 -1.31 -2.91; In 16: 2.75 3.15 -0.29", "about_this_form": ["In r²SCAN this form's highest filled level lies over the conduction edge or within 0.3 eV of it, so in a larger cell the band may take its electrons.", "Its H is bonded as at charge +1, and metals nearby trap the two further electrons. Except in Ga-rich films with no In, such forms nearly always lie over their site's form at +1 in HSE06, even with the Fermi level at the conduction edge."], "nuclei": [{"nucleus": "²H of atom 179", "is": "an H on metal", "neighbours_(and_how_many_O_each_metal_has)": "In at 1.84 Å (4 O), In at 2.18 Å (5 O); nearest O at 2.68 and 2.69 Å", "C_Q_MHz": {"r²SCAN": 0.037, "LAK": 0.038, "HSE06": 0.038}, "η": {"r²SCAN": 0.48, "LAK": 0.49, "HSE06": 0.48}}, {"nucleus": "¹⁷O of atom 128", "is": "the most changed O within 4 Å", "neighbours_(and_how_many_O_each_metal_has)": "In at 2.11 Å (5 O), In at 2.14 Å (6 O), In at 2.18 Å (5 O)", "from_the_defect_Å": 3.76, "in_the_perfect_film": "In at 2.15 Å (6 O), In at 2.18 Å (5 O), In at 2.29 Å (5 O), In at 2.34 Å (5 O)", "moved_from_there_Å": 0.23, "in_the_perfect_film_in_r²SCAN": {"C_Q_MHz": 4.73, "η": 0.46}, "C_Q_MHz": {"r²SCAN": 4.85, "LAK": 4.54, "HSE06": 5.12}, "η": {"r²SCAN": 0.53, "LAK": 0.54, "HSE06": 0.54}}, {"nucleus": "¹¹⁵In of atom 36", "is": "the nearest metal to an H on metal", "neighbours": "O at 2.09, 2.13, 2.16 and 2.19 Å; H at 1.84 Å; nearest metal In at 3.19 Å", "from_the_defect_Å": 1.84, "in_the_perfect_film": "O at 2.09, 2.11, 2.14, 2.27, 2.33 and 2.35 Å; nearest metal In at 3.00 Å", "moved_from_there_Å": 0.74, "in_the_perfect_film_in_r²SCAN": {"C_Q_MHz": 238, "η": 0.87}, "C_Q_MHz": {"r²SCAN": -139, "LAK": -139, "HSE06": -147}, "η": {"r²SCAN": 0.85, "LAK": 0.82, "HSE06": 0.83}}, {"nucleus": "¹¹⁵In of atom 59", "is": "a metal with a share of the trapped electrons", "neighbours": "O at 2.15, 2.17 and 2.31 Å; nearest metal In at 2.99 Å", "from_the_defect_Å": 1.66, "in_the_perfect_film": "O at 2.02, 2.07, 2.11, 2.29 and 2.60 Å; nearest metal In at 3.20 Å", "moved_from_there_Å": 0.4, "s_electrons_gained_in_r²SCAN": 0.16, "in_the_perfect_film_in_r²SCAN": {"C_Q_MHz": -315, "η": 0.98}, "C_Q_MHz": {"r²SCAN": -288, "LAK": -306, "HSE06": -307}, "η": {"r²SCAN": 0.72, "LAK": 0.68, "HSE06": 0.71}}, {"nucleus": "¹¹⁵In of atom 56", "is": "a metal with a share of the trapped electrons", "neighbours": "O at 2.21, 2.22, 2.24, 2.29 and 2.49 Å; nearest metal In at 2.99 Å", "from_the_defect_Å": 1.98, "in_the_perfect_film": "O at 2.10, 2.17, 2.18, 2.20, 2.32 and 2.52 Å; nearest metal In at 3.37 Å", "moved_from_there_Å": 0.17, "s_electrons_gained_in_r²SCAN": 0.06, "in_the_perfect_film_in_r²SCAN": {"C_Q_MHz": 271, "η": 0.16}, "C_Q_MHz": {"r²SCAN": 202, "LAK": 202, "HSE06": 213}, "η": {"r²SCAN": 0.17, "LAK": 0.24, "HSE06": 0.19}}], "other_atoms_within_4_Å": {"columns": "the atom (and its neighbours), its distance from the defect in Å, C_Q in MHz in the perfect film in r²SCAN, the same here in r²SCAN, LAK and HSE06, and η here in r²SCAN", "rows": ["In 47 (5 O and 1 H, was 5 O) 2.18 196 -130 -130 -139 0.72", "In 52 (4 O, was 5 O) 2.49 149 271 268 284 0.21", "O 149 (In3) 2.65 5.74 5.28 4.87 5.58 0.84", "O 72 (In3) 2.69 4.80 3.76 3.48 4.02 0.52", "O 87 (In4) 2.73 -2.06 -2.17 -2.08 -2.30 0.85", "O 85 (In4) 2.75 3.40 -3.92 -3.65 -4.13 0.99", "O 140 (In4) 2.79 -2.64 -1.95 -1.80 -2.11 0.77", "O 76 (In4) 2.98 2.34 1.82 1.70 1.99 0.50", "O 122 (In4) 3.10 1.21 1.70 1.60 1.80 0.49", "O 109 (In4) 3.14 -1.36 1.57 1.45 1.64 0.61", "O 92 (In3) 3.15 4.64 4.48 4.16 4.71 0.15", "O 88 (In4) 3.38 3.08 2.46 2.19 2.73 0.19", "O 170 (In4) 3.41 -1.21 -1.41 -1.32 -1.53 0.81", "In 53 (5 O) 3.42 308 314 309 329 0.76", "O 154 (In3) 3.56 5.22 5.24 4.79 5.50 0.19", "O 83 (In3) 3.61 3.90 3.46 3.15 3.73 0.45", "In 35 (6 O) 3.63 182 -189 -187 -200 0.82", "O 135 (In3, was In4) 3.64 4.76 3.60 3.24 3.89 0.91", "O 116 (In3) 3.66 4.52 4.30 4.00 4.53 0.58", "O 81 (In3) 3.67 2.36 3.63 3.31 3.91 0.51", "O 136 (In3) 3.80 3.91 4.36 3.95 4.65 0.39", "In 8 (6 O) 3.95 173 -179 -179 -188 0.60", "In 16 (5 O) 3.99 102 117 116 121 0.63"]}, "run_times": ["r²SCAN ground state, with core levels and field gradients, in VASP, 2 runs (180 atoms): 620 to 629 s each on 16 vCPUs (AMD EPYC, Intel Xeon).", "LAK ground state, with core levels and field gradients, in VASP (180 atoms): 729 s on 16 vCPUs (AMD EPYC).", "HSE06 ground state, with core levels and field gradients, in VASP (180 atoms): 2,894 s on 16 vCPUs (Intel Xeon)."]}